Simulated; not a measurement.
{"formula": "Cr5Mn", "space_group": "Cmmm", "property": "magnetic ground state among collinear orders", "method": {"name": "r²SCAN", "program": "dft", "known_error": "On metals of V to Ni other than oxides and halides in our tests, it told rightly whether a magnet has a net moment or is an antiferromagnet in 82 of 96, made strong magnets' net moments 14% too large on average, and gave moments to 13 of 22 that have no magnetic order. Its competing phases and elements may have used any of our builds. Put on one zero, their energies agreed within 0.13 meV per atom in nine of ten, but about one magnetic run in fifty ended in another state."}, "notes": ["The moments are spins alone, and a site's is that within a sphere whose radius is about 0.4 of its atom's shortest bond.", "A label such as Cr1 counts that element's sites, in the structure's order.", "The polarisation is averaged over about 0.1 eV.", "Moments that are too large can reverse the polarisation's sign, as they do in iron.", "r²SCAN puts the magnetic metals Cr, Fe and Co too low in energy beside many of their compounds, so one that has been made can seem unstable, most of all where that element is among its competing phases.", "In our tests r²SCAN made most magnetic metals' net moments too large, a few by over half. A weak moment can be several times too large, and even a large one may not be real.", "r²SCAN's large moments on Cr made several metals' volumes over 5% too large in our tests."], "caution": "Some of these results are doubtful; see the notes after them.", "structure": {"cell": {"a": 4.226, "b": 12.667, "c": 2.976}, "sites": [["Cr", "2a", 0, 0, 0], ["Cr", "4i", 0, 0.3324, 0], ["Cr", "4j", 0, 0.1664, 0.5], ["Mn", "2c", 0.5, 0, 0.5]], "relaxed_in": "r²SCAN", "starting_structure": "a calculated one from the Alexandria database"}, "values": {"magnetic_order": "ferrimagnetic", "kind_of_order_is_decided_in_this_method": true, "net_moment_μB_per_formula_unit": 0.93, "magnetisation_T": 0.14, "site_moments_μB": {"Cr1": -2.57, "Cr2": -2.59, "Cr3": 2.67, "Mn": 3.47}, "spin_polarisation_at_fermi_level_percent": 69, "list_of_orders": [{"order": "the ground state's order (spins opposed in all of the Cr1–Cr3 pairs at 2.58 Å, all of the Cr2–Cr3 pairs at 2.58 Å and all of the Cr1–Mn pairs at 2.58 Å)", "energy_meV_per_magnetic_atom": 0}, {"order": "spins opposed in all of the Cr1–Cr3 pairs at 2.58 Å, 2/3 of the Cr2–Cr3 pairs at 2.58 Å and all of the Cr1–Mn pairs at 2.58 Å", "energy_meV_per_magnetic_atom": 197}, {"order": "spins opposed in all of the Cr1–Cr3 pairs at 2.58 Å, all of the Cr2–Cr3 pairs at 2.58 Å and none of the Cr1–Mn pairs at 2.58 Å", "energy_meV_per_magnetic_atom": 273}]}, "ground_state": {"method": "r²SCAN", "program": "dft", "energy_above_hull_meV_per_atom": 28}, "notes_on_the_results": {"notes": ["By their coarse meshes of k-points, the list's energies can be several meV off.", "Spins are opposed in all of the Cr1–Cr3 pairs at 2.58 Å and in all of the Cr2–Cr3 pairs at 2.58 Å.", "This is the lowest state found from 40 collinear starts. The list's distances and energies, per Cr or Mn atom, are from rougher runs with fewer k-points, on the structure relaxed from parallel spins. Some spins of a parallel start turned over by themselves, so there is no relaxed parallel state to compare with. The list leaves out further states, from +317 up."]}}